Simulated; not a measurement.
{"step": "CN* → C* + N*", "face": "CoSi₂(111)", "about": "Part of a network of reactions for the thermal atomic layer deposition of CoSi2 on itself. The slab was cut from the crystal at rev-vdW-DF2's lattice (a = 5.349 Å), and is 10.7 Å thick, with its lowest 50% of atoms held and Si outermost. In rev-vdW-DF2 it had the lowest surface energy of 18 endings of 9 low-index faces that aren't polar, each in its smallest cell, at chemical potentials midway between those of the film's equilibria with its two neighbouring solids. In rev-vdW-DF2's tests of this slab with Cl, CO and an adatom, a finer k-mesh than the energies' moved an energy of adsorption by up to 0.02 eV (1.6%), a wider cell (where the site was the same) by 0.01 eV (1.2%), and more held layers by 0.09 eV (7.5%), where the percentages are of those energies' mean size.", "method": "Plane-wave PAW DFT in our DFT code. rev-vdW-DF2 made the structures and vibrations, from starts that learned potentials proposed, and r²SCAN+rVV10, optB88-vdW and RPBE are single points on those structures. optB88-vdW is close kin to rev-vdW-DF2, so their agreement shows little, and RPBE has no dispersion, so it binds large fragments too weakly. A star marks what is adsorbed. Each fragment is alone in its cell on a clean face, where a film that grows is crowded and rough. Energies are electronic, with no zero-point energy unless they say so. The slab is Co36Si72, with its lowest 54 atoms held, in a cell of 1.12 nm² by 25 Å, with a dipole correction. Its k-mesh is 2×2 shifted for structures and 3×3 shifted for energies, which are extrapolated from a Gaussian smearing of 0.2 eV. Each energy had a search for lower electronic states. rev-vdW-DF2's also tested for a magnet, and the other methods have spin only where it found one. Wavenumbers are with the slab held still, so by the reduced mass the stretch of a bond to one of its atoms is too low, by up to about half where that atom is much the lighter. Reactants and products are each at their lowest found, and apart, from runs that aren't among those timed here. Atoms count as bonded within 1.22 times the sum of their covalent radii plus 0.1 Å, and hollows of different stacking aren't told apart.", "search": "The learned potential PET-MAD began 18 scans and 40 guesses with the bonds half made, and refined the lowest, which it also tried at 24 other places. Another learned potential climbed from 32 copies of the lowest tops. DFT tried 2 of the lowest paths, and a lower one may exist. Moves between sites and conformers are taken to be faster than the step. One calculator jumped between all these structures, which is the likely cause of any warning on its trajectory's energy.", "known_errors": ["Against 15 barriers of small molecules on Ru, Rh, Ir and NiAl, derived from measurements (three are those of functionals that match molecular beams, one of them RPBE), the mean absolute error was 0.41 eV (46% of the mean size) in rev-vdW-DF2, 0.50 (55%) in r²SCAN+rVV10, 0.35 (39%) in optB88-vdW and 0.16 (18%) in RPBE. On average rev-vdW-DF2 put the 7 from the gas 0.56 eV (77%) too low, the 5 splittings on the surface 0.29 eV (31%) too low and the 3 recombinations 0.28 eV (22%) too high. In rev-vdW-DF2, 29 differences between them of over 0.2 eV (0.87 on average) were 58% off, and 86% had the right sign. So rev-vdW-DF2 missed our pass mark (0.2 eV and 25%, with differences under 50% off and 85% right in sign). RPBE met it. Trends between faces are barely tested. No measured case had a halogen, a precursor or a large ligand, or was on Mo or a silicide.", "A random 162 steps were searched again on PET-MAD alone, about three times as hard and from another seed. In rev-vdW-DF2 its top was over 0.1 eV lower (about 14% of a typical barrier) in 24, and that much higher in 11. Only 10 of the lower ones were converged saddles that lead to the products, and those were at most 0.5 eV lower.", "As a test of the program alone, VASP made r²SCAN+rVV10 single points on the same structures for 1099 steps of smaller fragments without spin. Its barriers differed from our DFT code's by a mean 0.004 eV (0.6% of their mean size), and by at most 0.03."], "outcome": "The top is a saddle that was converged on DFT's forces, with a negative curvature along its mode. DFT relaxations from its two sides gave the structures before and after it. Those could stop at 0.05 eV/Å, so either may be a shelf and no true minimum.", "top_above_the_reactants_eV": {"rev-vdW-DF2": 2.29, "r²SCAN+rVV10": 2.52, "optB88-vdW": 2.33, "RPBE": 2.37, "range": "0.23 eV, 10% of their mean size (0.23 eV without RPBE)"}, "reaction_energy_eV": {"rev-vdW-DF2": 1.56, "r²SCAN+rVV10": 1.58, "optB88-vdW": 1.55, "RPBE": 1.94, "range": "0.39 eV, 24% of their mean size (0.03 eV without RPBE)", "signs": "agree"}, "rates": {"about": "By transition-state theory, at kT/h over the highest in free energy of the top and the two sides, with no tunnelling, diffusion or count of equivalent paths. Where two fragments meet, a constant is per site, and is to be multiplied by both coverages. The adsorbate's atoms vibrate harmonically on a rigid slab, with imaginary modes and those under 50 cm⁻¹ raised to that, which understates the entropy of what is loosely bound.", "°C": [200, 300, 400], "forward": {"rev-vdW-DF2_zero_point_change_to_the_top_eV": -0.05, "rev-vdW-DF2_prefactor_over_the_top_at_300_°C_per_s": "3.2e+12", "log10_rate_constant_per_s": {"rev-vdW-DF2": [-11.4, -7.2, -4.3], "r²SCAN+rVV10": [-13.8, -9.2, -6.0], "optB88-vdW": [-11.9, -7.6, -4.6], "RPBE": [-12.3, -7.9, -4.9], "range": [2.4, 2.0, 1.7], "range_without_RPBE": [2.4, 2.0, 1.7]}}, "backward": {"rev-vdW-DF2_zero_point_change_to_the_top_eV": -0.05, "rev-vdW-DF2_prefactor_over_the_top_at_300_°C_per_s": "7.4e+12", "log10_rate_constant_per_s": {"rev-vdW-DF2": [5.6, 6.9, 7.8], "r²SCAN+rVV10": [3.3, 5.0, 6.2], "optB88-vdW": [4.9, 6.3, 7.3], "RPBE": [8.7, 9.5, 10.0], "range": [5.4, 4.5, 3.8], "range_without_RPBE": [2.3, 1.9, 1.6]}}}, "in_rev-vdW-DF2": {"apart": {"CN*": "C to 1 Co and 1 Si; N to 1 Co and 1 Si", "C*": "C to 2 Co and 2 Si", "N*": "N to 2 Co and 2 Si"}, "along_the_path": {"before": {"eV_against_the_top_on_the_structures_mesh": -0.78, "parting_C1–N2_Å": 1.46, "bonded": "C to 2 Co and 2 Si; N to 1 Co and 2 Si"}, "top": {"eV_against_the_top_on_the_structures_mesh": 0.0, "parting_C1–N2_Å": 2.15, "bonded": "C to 2 Co and 2 Si; N to 1 Co and 2 Si"}, "after": {"eV_against_the_top_on_the_structures_mesh": -0.29, "parting_C1–N2_Å": 2.82, "bonded": "C to 2 Co and 2 Si; N to 1 Co and 2 Si"}}, "at_the_top": {"bonds_to_the_slab_Å": {"C1–Si(s)": [1.85, 1.94], "C1–Co(s)": [1.89, 1.89], "N2–Si(s)": [1.83, 1.83], "N2–Co(s)": [1.97]}, "bader_charge_e": -3.19, "bader_charges_e": {"C1": -1.58, "N2": -1.61}, "work_function_eV": {"clean": 5.15, "with_it": 4.99}, "d_band_centre_of_the_bonded_atoms_when_clean_eV": -1.26, "largest_move_of_a_slab_atom_Å": 0.51, "wavenumbers_cm-1": "251i 352 453 531 553 642", "structure_Å": "C1 0.00 0.00 0.07; N2 1.72 -0.99 0.89; Si(s) 0.79 -0.46 -1.64; Co(s) -1.14 -1.36 -0.57; Co(s) 0.61 1.67 -0.57; Si(s) -1.59 0.92 0.33; Co(s) 2.62 -1.51 -0.78; Si(s) 2.46 0.56 0.27; Si(s) 0.74 -2.42 0.27"}}, "notes_on_the_results": {"doubts": ["C* moves an atom of the slab by 1.04 Å, so it doesn't simply lie on the face as that was cut.", "N* moves an atom of the slab by 0.81 Å, so it doesn't simply lie on the face as that was cut."]}, "run_times": ["a search for a fragment's poses with the learned potential PET-MAD (110 atoms): 173 s on 16 vCPUs (AMD EPYC).", "a search for a step's saddles with the learned potential PET-MAD (110 atoms): 2,997 s on 16 vCPUs (AMD EPYC).", "rev-vdW-DF2 search for a saddle and its ends in our DFT code, with the learned potential PET-MAD choosing the steps (110 atoms): 747 s on 16 vCPUs (AMD EPYC).", "rev-vdW-DF2 relaxation of a slab in our DFT code (108 atoms): 32 s on 16 vCPUs (AMD EPYC).", "rev-vdW-DF2 single point on a slab in our DFT code, with a search for lower electronic states, 3 runs (108 to 110 atoms): 21 to 426 s each on 16 vCPUs (AMD EPYC).", "r²SCAN+rVV10 single point on a slab in our DFT code, with a search for lower electronic states, 2 runs (108 to 110 atoms): 135 to 181 s each on 16 vCPUs (AMD EPYC).", "optB88-vdW single point on a slab in our DFT code, with a search for lower electronic states, 2 runs (108 to 110 atoms): 38 to 57 s each on 16 vCPUs (AMD EPYC, Intel Xeon).", "RPBE single point on a slab in our DFT code, with a search for lower electronic states, 2 runs (108 to 110 atoms): 31 to 53 s each on 16 vCPUs (AMD EPYC).", "searches for saddles and their ends with a learned potential, and not DFT (110 atoms): 12 s on one shared H100.", "rev-vdW-DF2 force constants of an adsorbate by finite differences in our DFT code (110 atoms): 241 s on 16 vCPUs (AMD EPYC)."]}